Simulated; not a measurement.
{"formula": "HfTaC", "space_group": "P3m1", "property": "plasma frequency and Fermi velocity", "method": {"name": "r²SCAN", "program": "The DFT code and BoltzTraP2 26.3.1", "known_error": "In our tests on 28 metals, its plasma frequencies missed the measured ones by 13% in the median and were mostly too high, most of all in the magnets Fe and FeSn, at 1.7 and 2.6 times the measured."}, "notes": ["BoltzTraP2 interpolated the bands from 523 irreducible k-points. The sums over the Fermi surface are at 300 K, without spin–orbit coupling. The plasma frequency is Drude's, unscreened. All electrons are taken to have one mean free path λ, which isn't calculated. Correlations that make electrons heavier are left out.", "These are the figures of the magnetic order that is given, and can change much with that order."], "caution": "The crystal's structure or ground state is in some doubt; see the notes after the results.", "values": {"plasma_frequency_eV": 4.33, "rms_fermi_velocity_1e5_m_per_s": 3.73, "resistivity_times_mean_free_path_1e-16_ohm_m2": 10.9, "lowest_plasma_frequency_eV": 4.31, "highest_plasma_frequency_eV": 4.34, "resistivity_times_mean_free_path_along_best_axis_1e-16_ohm_m2": 10.8, "resistivity_times_mean_free_path_along_worst_axis_1e-16_ohm_m2": 11.0, "spin_polarisation_of_current_percent": -7}, "structure": {"cell": {"a": 3.176, "c": 5.119}, "sites": [["Hf", "1a", 0, 0, 0], ["Ta", "1b", "1/3", "2/3", 0.4996], ["C", "1c", "2/3", "1/3", 0.2633]], "relaxed_in": "r²SCAN", "starting_structure": "a calculated one from the Alexandria database"}, "ground_state": {"method": "r²SCAN", "program": "dft", "energy_above_hull_meV_per_atom": 78, "magnetic_order": "ferromagnetic", "kind_of_order_is_decided_in_this_method": false}, "notes_on_the_results": {"notes": ["The plasma frequency is 4.34 eV in the ab plane and 4.31 along c, with a root mean square of 4.33.", "The resistivity times λ is 10.8 × 10⁻¹⁶ Ω m² in the ab plane and 11.0 along c, with a harmonic mean of 10.9.", "The mean plasma frequency is 2.96 eV for the majority spin and 3.16 eV for the minority spin, which add in squares. In these sums the two spins have 0.28 and 0.49 states per eV and atom, with root-mean-square velocities of 4.20 and 3.42 × 10⁵ m/s. With one relaxation time, the current's spin polarisation is 7%, in favour of the minority spin.", "The remaining notes are on the crystal's structure and ground state.", "The magnetic order is undecided, since the lowest states are too close to rank with confidence. DFT often gives a metal weak moments that the real one lacks, so this one's may not be real."]}, "run_times": {"this_property": ["r²SCAN single point with band energies, 3 runs (3 atoms, 5,616 k-points, spin-polarised): from 17 s (bands at 202 k-points) to 20 s (bands at 523 k-points) on 16 vCPUs (AMD EPYC), summing to 55 s.", "BoltzTraP2, band interpolation and Boltzmann transport, 2 runs (3 atoms, 4 bands): 8 s (202 irreducible k-points) and 8 s (523 irreducible k-points) on 4 vCPUs (AMD EPYC).", "Together these used 16 vCPU-minutes."]}}